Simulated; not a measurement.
{"formula": "La2Pd2Se", "space_group": "R-3m", "property": "Bader charges", "method": {"name": "r²SCAN+rVV10, with Bader's analysis of the density", "program": "our DFT code", "known_error": "In our tests on over 100 crystals, our DFT code's and VASP's mean charges of an element differed by 0.01 e in the median, and by about 0.3 e at most, in perchlorates, where our DFT code's match a calculation with all the electrons."}, "notes": ["A Bader charge is not an oxidation state: in a salt it's usually smaller, and in an alloy it also counts how the atoms share the space.", "Our own script averages the atoms' charges, and gives any maximum of the density on a bond between two like atoms of a non-metal or metalloid to those atoms.", "Electrons between the atoms, as in an electride, count as an atom's unless the density has a maximum there."], "values": {"mean_charges_e": {"La": 1.65, "Pd": -0.97, "Se": -1.36}, "mean_basin_volumes_Å3": {"La": 22.5, "Pd": 24.2, "Se": 35.3}}, "structure": {"cell": {"a": 4.331, "c": 23.76}, "sites": [["La", "6c", 0, 0, 0.4157], ["Pd", "6c", 0, 0, 0.1854], ["Se", "3a", 0, 0, 0]], "relaxed_in": "r²SCAN+rVV10", "starting_structure": "a calculated one from the Alexandria database"}, "ground_state": {"method": "r²SCAN+rVV10", "program": "our DFT code", "energy_above_hull_meV_per_atom": 77, "magnetic_order": "none"}, "run_times": {"this_property": ["Our DFT code, r²SCAN+rVV10 single point with Bader charges (5 atoms, 864 k-points): 22 s on 4 vCPUs (AMD EPYC)."]}}